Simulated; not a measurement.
{"formula": "Hf2TiS6", "space_group": "C2/m", "property": "point defect", "of": {"defect": "Nb on Ti's site"}, "method": {"name": "r²SCAN+rVV10 supercell at one k-point, searched from several starting structures in PBEsol, corrected for its size, and set against HSE06's band edges", "program": "VASP 6.6.1, with our DFT code for the band edges and the permittivity, and pydefect 0.10.1 for the correction"}, "caution": "Some of these results are doubtful; see the notes after them.", "structure": {"cell": {"a": 13.21, "b": 3.564, "c": 8.495, "beta": 105.65}, "sites": [["Hf", "4i", 0.3342, 0, 0.6719], ["Ti", "2a", 0, 0, 0], ["S", "4i", 0.0262, 0, 0.2949], ["S", "4i", 0.306, 0, 0.3623], ["S", "4i", 0.3689, 0, 0.9778]], "relaxed_in": "r²SCAN+rVV10", "starting_structure": "a calculated one from the Alexandria database"}, "values": {"host_band_gap_eV": 1.31, "stable_charges": [1, 0], "transition_levels": [{"charges": "+1/0", "above_valence_band_eV": 0.92, "below_conduction_band_eV": 0.39}], "formation_energy_with_fermi_level_at_valence_band_top_eV": {"+1": -0.45, "0": 0.47, "-1": 1.79}, "formation_energy_with_fermi_level_in_mid_gap_eV": 0.21, "growth_for_these_energies": {"favours_the_defect": "most", "chemical_potentials_from_elements_at_0_K_eV": {"Nb": -3.26, "Ti": -4.12}, "in_equilibrium_with": ["the phases into which the crystal would decompose, in its place", "solid TiS₂ from the Materials Project", "solid NbS₃ from the Materials Project", "solid TiNb₄S₈ from the Materials Project"]}, "unpaired_electrons": {"+1": 0, "0": 1}, "capture_of_a_carrier": {"charge_before": 0, "captures": "hole", "zero_phonon_line_eV": 0.92, "relaxation_energy_eV": 0.31, "mean_phonon_energy_meV": 36, "huang_rhys_factor": 8.6, "classical_barrier_to_nonradiative_capture_eV": 0.3, "emission_peak_if_radiative_eV": 0.61, "emission_width_at_300_K_eV": 0.32}}, "ground_state": {"method": "r²SCAN+rVV10", "program": "our DFT code", "energy_above_hull_meV_per_atom": 14, "magnetic_order": "none"}, "notes_on_the_results": {"notes": ["Charges from +1 to −1 were calculated, in a supercell of 54 atoms whose images lie 10.7 Å apart. There, at one mean-value k-point, away from Γ, VASP relaxed eleven defect structures with PBEsol, and then, with r²SCAN+rVV10, the best at each charge that the defect held. A relaxation stops, often at its first step in the second functional, once it is predicted to gain under 4 meV more in the first or 8 meV in the second, and that gain is counted. One that runs out of steps may have up to 50 meV left. The size correction (after Kumagai and Oba) uses a static permittivity of 6 to over 200 by axis.", "Aligned by the mean electrostatic potential, HSE06's valence-band top lies 0.28 eV below r²SCAN+rVV10's, and its conduction-band bottom 0.31 eV above r²SCAN+rVV10's, whose gap is 0.71 eV with the supercell's settings. These values leave out spin–orbit coupling, which hardly changes the ground state's gap. Unless it is said below, a deep level stays put while those edges move, so its depth changes by that edge's shift.", "No negative state was found to be stable in the gap (though the crossing (0/−1) lies only 0.01 eV inside the conduction band).", "At a charge of +1, it has 6 S at 2.46 to 2.51 Å, where Ti had 6 S at 2.45 Å. At a charge of 0, with one unpaired electron and 62% of the atoms' spin on one Nb, it has 6 S at 2.48 to 2.53 Å, where Ti had 6 S at 2.45 Å.", "These energies put the crystal 14 meV per atom above its competing phases of other formulas, which is within the functional's error, so it is taken as level with them, which narrows the chemical potentials' range or fixes them.", "At a charge of 0 the defect can capture a hole from the valence-band top, which frees 0.92 eV. The atoms then move, by 1.1 amu^½ Å in mass-weighted distance, and give 0.31 eV to phonons, so the emission peaks at 0.61 eV. Of that relaxation, 0.23 eV is the correction for the cell's size, mostly for the ions' polarisation beyond it. The motion and its forces are only those within the cell. By the forces that set off that motion, the phonons' mean energy is 36 meV, and so the Huang–Rhys factor is 8.6. That makes the band 0.25 eV wide at half its height in the cold, and 0.32 eV at 300 K. The two states' parabolas cross 0.30 eV up, which is the classical barrier to capture without light. Any error in HSE06's gap passes into these energies. Stiff modes rule the phonons' mean energy, so the Huang–Rhys factor is a lower bound. In our tests in GaN, this method's emission peaks were 0.15 to 0.9 eV too low.", "Where Nb has a partly filled d or f shell, its levels are less sure, since r²SCAN misplaces such a shell. At a charge of −1 the extra electrons spread widely from each of the search's usual starting structures that settled in PBEsol, whose conduction band lies too low. A DX centre isn't ruled out.", "With the Fermi level less than 0.45 eV above the valence-band top its energy is below zero, so it would form until it had pushed the Fermi level back.", "At a charge of −1, where it isn't stable, the last carriers may be the band's own, which only so small a cell holds near the defect. Only the nearest neighbours are listed, so longer bonds may be left out.", "The remaining notes are on the crystal's structure and ground state.", "At its size, the gap in r²SCAN+rVV10 is typically 20 to 40% too narrow, by our tests, and can be under half the real one."], "on_the_method": {"known_error": "Twenty donors' levels were 0.15 eV from measured ones on average, but the seven deeper than 0.1 eV were 0.4 off and the worst 1.4; formation energies were 0.5 eV off for Schottky and Frenkel pairs, nearly all in halides, and a like calculation of neutral oxygen vacancies was 0.8 eV off."}}, "run_times": {"this_property": ["Our DFT code, r²SCAN single point, 2 runs (9 atoms): 7 s (60 k-points) and 16 s (225 k-points) on 4 vCPUs (AMD EPYC).", "Our DFT code, r²SCAN single point with band energies (9 atoms, 120 k-points, bands at 206 k-points): 10 s on 16 vCPUs (AMD EPYC).", "Our DFT code, r²SCAN single point with band energies (9 atoms, 120 k-points, bands at 52 k-points): 15 s on 4 vCPUs (AMD EPYC).", "Our DFT code, HSE06 single point with band energies (9 atoms, 96 k-points, bands at 8 k-points): 60 min on 16 vCPUs (AMD EPYC).", "Our DFT code, r²SCAN single point with band energies (9 atoms, 135 k-points, bands at 4 k-points): 9 s on 4 vCPUs (AMD EPYC).", "Our DFT code, r²SCAN DFPT Γ-point phonons, permittivity and Born charges with their ground state (9 atoms, 225 k-points, further k-points of its own for the field's response): 67 s on 16 vCPUs (AMD EPYC).", "Our DFT code, r²SCAN DFPT Γ-point phonons with their ground state (9 atoms, 960 k-points): 1.7 min on 16 vCPUs (AMD EPYC).", "pydefect, finite-size charge corrections, 20 runs: 2 to 4 s each on 4 vCPUs (Intel Xeon), summing to 53 s.", "Its runs, timed or not, include those on the perfect crystal, and any on an element, but not those behind its hull of competing phases."]}}